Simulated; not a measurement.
{"formula": "BiTaO4", "space_group": "Pnna", "property": "surface energy and band edges", "of": {"face": "(1 0 0)", "termination": "2 O, with TaO2 at 0.32 Å beneath it as cut"}, "method": {"name": "r²SCAN on a slab, with HSE06 for the band edges that are marked so", "program": "dft", "known_error": "In our tests on ten faces, ionisation energies were on average 0.4 eV off in HSE06 and 0.8 in r²SCAN, and up to 1.1 and 1.7 too low (MgO), and seven faces' affinities 0.3 and 0.4 eV off on average, and up to 0.9 and 1.2; the surface energy is untested."}, "notes": ["The cut breaks 6.8 Bi–O (2.32 Å) and 6.8 Ta–O (2.10 Å) bonds per nm², for the two new faces together.", "The slab is bare and stoichiometric. A learned potential (PET-OMat) chose its cut and starting positions, from which r²SCAN relaxed it, with its middle held. A reconstruction may have been missed.", "The remaining notes are on the crystal's structure and ground state.", "With spin–orbit coupling a gap in r²SCAN is usually too narrow, so it needn't be nearer the real one than the gap without."], "caution": "Some of these results are doubtful; see the notes after them.", "values": {"surface_energy_J_per_m2": 0.85, "ionisation_energy_eV": 6.41, "electron_affinity_eV": 2.87, "ionisation_energy_hse06_eV": 7.1, "electron_affinity_hse06_eV": 2.63, "gap_at_face_eV": 3.54, "tensile_surface_stress_averaged_over_directions_N_per_m": 0.3, "outer_atoms_move_out_from_slab_middle_A": {"O": {"least": 0.02, "greatest": 0.3}}}, "structure": {"cell": {"a": 5.66, "b": 11.8, "c": 4.984}, "sites": [["Bi", "4c", 0.25, 0, 0.2209], ["Ta", "4d", 0.6363, 0.25, 0.25], ["O", "8e", 0.0848, 0.0977, 0.9123], ["O", "8e", 0.1435, 0.6959, 0.0059]], "relaxed_in": "r²SCAN", "starting_structure": "a measured one from the Crystallography Open Database", "slab": {"atoms": 72, "thickness_A": 17.0, "surface_cell": {"a": 4.98, "b": 11.8, "gamma": 90.0}}}, "ground_state": {"method": "r²SCAN", "program": "dft", "energy_above_hull_meV_per_atom": 0, "magnetic_order": "none"}, "notes_on_the_results": {"notes": ["Relaxing forms new Bi–O bonds of 2.08 Å in place of severed ones.", "It moves Bi atoms by up to 1.5 Å, so the values are of a face that has rearranged, and may no longer end as it was cut.", "The surface energy isn't converged with thickness: a thinner slab gives 1.06 J/m².", "The gap at the face isn't converged with thickness: a thinner slab's is at most 3.19 eV.", "The surface stress isn't converged with thickness: a thinner slab gives 1.4 N/m.", "The values leave out spin–orbit coupling, which takes the crystal's gap from 3.54 to 3.27 eV, and can move both band edges.", "The remaining notes are on the crystal's structure and ground state.", "Without spin–orbit coupling, a wide gap in r²SCAN of an oxide of Bi is typically within about 10% of the measured edge of absorption."]}, "run_times": {"this_property": ["The learned potential PET-OMat, first guess at the structure, which DFT may not use (24 atoms): 9 s on 4 vCPUs (AMD EPYC).", "The learned potential PET-OMat, screening and relaxations of candidate slabs, 3 runs (at most 128 atoms): from 2.3 min (1 face) to 9.9 min (12 faces) on 16 vCPUs (Intel Xeon), summing to 16 min.", "r²SCAN relaxation in a fixed cell, 6 runs (cell with vacuum): from 1.9 min (24 atoms, 12 k-points, 8 steps) to 29 min (72 atoms, 8 k-points, 35 steps) on 16 vCPUs, summing to 71 min.", "r²SCAN single point, 8 runs (cell with vacuum): from 6 s (24 atoms, 20 k-points) to 79 s (120 atoms, 6 k-points) on 16 vCPUs (AMD EPYC), summing to 4.2 min.", "r²SCAN single point, 4 runs (24 atoms): from 8 s (9 k-points, cell with vacuum) to 26 s (50 k-points) on 4 vCPUs, summing to 77 s.", "r²SCAN single point with band energies, 3 runs (cell with vacuum): from 81 s (48 atoms, 20 k-points, bands at 38 k-points) to 8.9 min (120 atoms, 6 k-points, bands at 14 k-points) on 16 vCPUs, summing to 12 min.", "r²SCAN single point with band energies, 2 runs (24 atoms, bands at 1 k-point): 15 s (18 k-points) and 19 s (30 k-points) on 4 vCPUs (Intel Xeon).", "HSE06 single point with band energies (24 atoms, 18 k-points, bands at 3 k-points): 52 s on 16 vCPUs (AMD EPYC).", "HSE06 single point (72 atoms, 4 k-points, cell with vacuum): 18 min on 32 vCPUs (AMD EPYC).", "HSE06 single point, 2 runs (cell with vacuum): 2.8 min (24 atoms, 9 k-points) and 17 min (48 atoms, 6 k-points) on 16 vCPUs.", "Together these used 43 vCPU-hours.", "These runs were for 3 cuts of its faces together."]}}